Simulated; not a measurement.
{"material": "an amorphous solid of 100.0% C by atoms, at 3.4 g/cm³", "nominal_atomic_percent": {"C": 100.0}, "how_its_cells_were_made": "Learned potentials (NEPs) cooled 6 melts of about 100 atoms (starting temperature 6000 to 6500 K) at 53 to 230 K/ps, at the stated density. Of several coolings of each, the amorphous one of lowest energy was annealed by the learned potential PET-MAD. The amorphous ones were 6 from NEP89. VASP, in r²SCAN+rVV10 without spin, then relaxed each glass's atoms at 0 K. Springs hindered gas molecules from forming while it was hot. The density is an input. So fast a quench leaves far more dangling bonds than a real film has, and the composition may really crystallise or unmix.", "cells": 6, "density": {"method": "It's an input.", "g_per_cm3": 3.4}, "pressure": {"method": "The static pressure at that density, in r²SCAN+rVV10 by our DFT code.", "known_error": "It was within 1.5 GPa of VASP's in 19 films. It depends on the quench, and isn't a prediction of a deposited film's stress.", "caution": "Some of these results are doubtful; see the notes after them.", "gpa": 13.0, "notes_on_the_results": {"caution": ["At this density the quenched network is strongly compressed, so the values below aren't those of a film that is free of stress."]}}, "thermal_conductivity": {"method": "Calculated by the harmonic theory of Allen and Feldman, in r²SCAN+rVV10 without spin, by our plane-wave PAW DFT code. That relaxed each cell's atoms again at its volume, to 0.003 eV/Å, and found its force constants by perturbation theory, at 500 eV and the k-point (¼, ¼, ¼). They were interpolated to 4×4×4 wavevectors, with the long-ranged forces of the Born charges. Those forces are left out in cells 1, 2, 3, 5 and 6, where the filled and empty levels at that k-point, which may be a defect's, lie within 0.5 eV, and the levels there are smeared by 0.05 eV. A mode's diffusivity sums its couplings to the others by the heat flux, and we gave that sum's delta function a Gaussian's standard deviation of 3.2 to 3.3 meV, which is four spacings of the lower half of the modes. The modes have Bose–Einstein statistics, and the structure is frozen at every temperature. Anharmonicity, the long free paths of sound waves, any electrons' heat and a film's interfaces are left out.", "known_error": "It failed its check, and can read far too low. For 17 films of silicon nitride, silicon and carbon at room temperature, it gave a median 0.7 of the measured value, and 0.4 to 1.0 for eight in ten. It told them apart no better than one constant does. Hydrogenated silicon came out at a third of the measured value, and a bulk diamond-like carbon at under a tenth. Three carbon films read 0.8 to 1.5 at room temperature, and 0.4 to 0.9 at 100 K.", "numerical_tests": "In tests on ten networks' cells, more k-points moved the value at 300 K by 1% or less, and the Born charges' forces by up to 3%. Twice the atoms raised silicon's by 11%. VASP's force constants, with our own sum, agreed within about 1% in one cell.", "cautions": ["Some of these results are doubtful; see the notes after them."], "at_300_k_w_per_m_k": 2.78, "its_standard_error_over_the_cells": 0.04, "by_cell_at_300_k_w_per_m_k": {"1": 2.66, "2": 2.7, "3": 2.88, "4": 2.81, "5": 2.88, "6": 2.72}, "thermal_diffusivity_at_300_k_mm2_per_s": 1.43, "by_temperature_w_per_m_k": {"100 K": 0.48, "150 K": 1.04, "200 K": 1.66, "250 K": 2.25, "300 K": 2.78, "400 K": 3.59, "500 K": 4.15, "600 K": 4.52}, "notes_on_the_results": {"cautions": ["In every cell, halving or doubling the Gaussian changes the value at 300 K by 20 to 27%.", "In every cell, halving or doubling the Gaussian changes the value at 100 K by 57 to 61%."]}}, "minimum_thermal_conductivity": {"method": "Cahill and Pohl's formula, for comparison, with the speeds of sound from Voigt's averages of VASP's r²SCAN+rVV10 elastic constants. For those a learned potential proposed how the ions follow a strain.", "known_error": "For 17 films, the value at 300 K was a median 0.75 of the measured one, and 0.55 to 1.5 for eight in ten. It told them apart no better than one constant does.", "longitudinal_and_transverse_speeds_km_per_s": [17.0, 11.1], "at_300_k_w_per_m_k": 1.8, "at_high_temperature_w_per_m_k": 6.7}, "thermodynamics": {"method": "Our harmonic sums over the same r²SCAN+rVV10 modes of our DFT code, at constant volume.", "known_error": "They weren't checked against measurements. They leave out anharmonicity, expansion, the glass transition and the configurational entropy.", "heat_capacity_j_per_g_k": {"100 K": 0.0329, "150 K": 0.113, "200 K": 0.241, "250 K": 0.401, "300 K": 0.572, "400 K": 0.898, "500 K": 1.16, "600 K": 1.36}, "vibrational_entropy_at_300_k_j_per_k_and_mole_of_atoms": 2.93, "zero_point_energy_mev_per_atom": 178.0}, "vibrations": {"method": "Our sums over the same harmonic r²SCAN+rVV10 modes and Allen–Feldman diffusivities of our DFT code, with the cells pooled. A participation ratio is 1 where all atoms share a mode's energy equally.", "known_error": "They weren't checked against measurements. In four cells of various glasses, VASP's wavenumbers agreed within about 5 cm⁻¹ (root mean square). So small a cell describes the lowest band poorly, and overstates a localised mode's participation ratio.", "columns": ["per cent of the modes", "their mean diffusivity in mm²/s", "per cent of the conductivity at 300 K", "their mean participation ratio at Γ", "per cent of the infrared intensity at Γ, by the Born charges of cell 4"], "by_wavenumber_per_cm": {"0 to 100": [0.1, 10.575, 2.1, null, 0.0], "100 to 200": [0.4, 7.84, 7.5, null, 0.0], "200 to 300": [1.0, 5.578, 12.7, 0.1, 6.3], "300 to 400": [2.3, 3.252, 15.1, 0.49, 0.4], "400 to 500": [4.5, 1.953, 15.2, 0.49, 3.7], "500 to 600": [6.8, 1.291, 12.9, 0.54, 4.9], "600 to 700": [8.4, 1.127, 11.3, 0.57, 5.6], "700 to 800": [8.9, 1.056, 9.0, 0.55, 6.3], "800 to 900": [9.4, 0.913, 6.4, 0.56, 7.7], "900 to 1000": [9.9, 0.685, 3.9, 0.52, 9.3], "1000 to 1100": [11.3, 0.454, 2.2, 0.48, 12.0], "1100 to 1200": [12.3, 0.293, 1.2, 0.45, 13.0], "1200 to 1300": [11.1, 0.168, 0.4, 0.37, 8.8], "1300 to 1400": [8.8, 0.086, 0.1, 0.23, 12.2], "1400 to 1500": [3.4, 0.03, 0.0, 0.08, 3.5], "1500 to 1600": [0.9, 0.005, 0.0, 0.04, 5.0], "1600 to 1700": [0.3, 0.002, 0.0, 0.02, 0.0], "1700 to 1800": [0.1, 0.0, 0.0, 0.02, 0.0], "1800 to 1900": [0.2, 0.0, 0.0, 0.02, 1.4]}}, "run_times": ["melt and quenches on learned NEPs in LAMMPS, and an anneal on PET-MAD-S 1.6, 6 runs (100 atoms): 4,032 to 4,509 s each on 4 vCPUs (AMD EPYC, Intel Xeon).", "r²SCAN+rVV10 relaxation, perturbation theory and Allen–Feldman sums in our DFT code, 5 runs (100 atoms): 261 to 303 s each on 16 vCPUs (AMD EPYC).", "r²SCAN+rVV10 relaxation, perturbation theory with a field and Allen–Feldman sums in our DFT code (100 atoms): 339 s on 16 vCPUs (AMD EPYC)."]}